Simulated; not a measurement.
{"series": "Al0.67Sc0.33N with 4 Zn on cation sites and 4 X on cation sites, in a cell of 48 formula units, stress-free", "what_changes": "the element X", "about": "These values are gathered from the members' own records, and the series may have further members that aren't given here. A pair of members is compared in the methods that have both. The methods disagree on it if two put it in opposite orders, each by more than any stated margin, and it's otherwise too close to tell if one is within that margin. Signs are counted likewise. A percentage is null where the mean size is within the margin. Agreement between methods doesn't show that they're right.", "quantities": [{"quantity": "the rock salt phase's energy over the wurtzite phase's, in meV per formula unit", "methods_and_checks": ["DFT, from structures that the learned potential PET-MAD proposed. Each semilocal functional has its own relaxations, and any other method is a single point on those of r²SCAN+rVV10. Rock salt's cations are always quasi-random. The nearest checks against measurements follow, for r²SCAN+rVV10. The dopant's share past which rock salt is lower than wurtzite, against where it first appears in films: 33% off on 4 values (mark 25%). This missed our marks. It's 49% against 35 to 40% in AlScN, 37% against 58% in ZnMgO, and 19% against 30% in AlCrN."], "members": [{"member": "Ti", "r²SCAN+rVV10": 51.4, "r²SCAN": 98.8, "PBEsol": -8.0, "LDA": -33.4, "HSE06": 71.0}, {"member": "Hf", "r²SCAN+rVV10": 49.7, "r²SCAN": 97.3, "PBEsol": -7.7, "LDA": -29.2, "HSE06": 67.6}, {"member": "Si", "r²SCAN+rVV10": 182.3, "r²SCAN": 228.2, "PBEsol": 108.3, "LDA": 87.2, "HSE06": 195.1}], "agreement": {"margin": 2.0, "all methods": {"on_each_member's_sign": {"agree": 1, "disagree": 2}, "on_each_pair's_order": {"agree": 2, "disagree": 1}}, "r²SCAN against r²SCAN+rVV10": {"on_each_member's_sign": {"agree": 3, "disagree": 0}, "on_each_pair's_order": {"agree": 2, "disagree": 0, "too_close_to_tell": 1}, "mean_difference": 47.0, "mean_absolute_difference_as_percent_of_the_mean_size": 49.7, "mean_absolute_difference_in_changes_between_members_as_percent_of_their_mean_size": 1.3}, "PBEsol against r²SCAN+rVV10": {"on_each_member's_sign": {"agree": 1, "disagree": 2}, "on_each_pair's_order": {"agree": 2, "disagree": 0, "too_close_to_tell": 1}, "mean_difference": -63.6, "mean_absolute_difference_as_percent_of_the_mean_size": 67.3, "mean_absolute_difference_in_changes_between_members_as_percent_of_their_mean_size": 12.5}, "LDA against r²SCAN+rVV10": {"on_each_member's_sign": {"agree": 1, "disagree": 2}, "on_each_pair's_order": {"agree": 2, "disagree": 0, "too_close_to_tell": 1}, "mean_difference": -86.3, "mean_absolute_difference_as_percent_of_the_mean_size": 91.3, "mean_absolute_difference_in_changes_between_members_as_percent_of_their_mean_size": 12.2}, "HSE06 against r²SCAN+rVV10": {"on_each_member's_sign": {"agree": 3, "disagree": 0}, "on_each_pair's_order": {"agree": 2, "disagree": 0, "too_close_to_tell": 1}, "mean_difference": 16.8, "mean_absolute_difference_as_percent_of_the_mean_size": 17.7, "mean_absolute_difference_in_changes_between_members_as_percent_of_their_mean_size": 5.1}}}, {"quantity": "the wurtzite phase's gap, in eV", "methods_and_checks": ["DFT, from structures that the learned potential PET-MAD proposed. Each semilocal functional has its own relaxations, and any other method is a single point on those of r²SCAN+rVV10. The gap counts a defect's level. The nearest checks against measurements follow. The HSE06 gap, against AlScN, AlBN, AlYN and ZnMgO films: 12% off on 13 values (mark 10%); the changes are 39% off; 7 of 8 go the right way. This missed our marks."], "members": [{"member": "Ti", "r²SCAN+rVV10": 2.0, "r²SCAN": 2.01, "PBEsol": 1.75, "LDA": 1.71, "HSE06": 2.89}, {"member": "Hf", "r²SCAN+rVV10": 2.52, "r²SCAN": 2.55, "PBEsol": 2.16, "LDA": 2.07, "HSE06": 3.35}, {"member": "Si", "r²SCAN+rVV10": 2.77, "r²SCAN": 2.79, "PBEsol": 2.4, "LDA": 2.36, "HSE06": 3.72}], "agreement": {"margin": 0.03, "all methods": {"on_each_member's_sign": {"agree": 3, "disagree": 0}, "on_each_pair's_order": {"agree": 3, "disagree": 0}}, "r²SCAN against r²SCAN+rVV10": {"on_each_member's_sign": {"agree": 3, "disagree": 0}, "on_each_pair's_order": {"agree": 3, "disagree": 0}, "mean_difference": 0.02, "mean_absolute_difference_as_percent_of_the_mean_size": 0.8, "mean_absolute_difference_in_changes_between_members_as_percent_of_their_mean_size": 2.6}, "PBEsol against r²SCAN+rVV10": {"on_each_member's_sign": {"agree": 3, "disagree": 0}, "on_each_pair's_order": {"agree": 3, "disagree": 0}, "mean_difference": -0.327, "mean_absolute_difference_as_percent_of_the_mean_size": 13.4, "mean_absolute_difference_in_changes_between_members_as_percent_of_their_mean_size": 15.6}, "LDA against r²SCAN+rVV10": {"on_each_member's_sign": {"agree": 3, "disagree": 0}, "on_each_pair's_order": {"agree": 3, "disagree": 0}, "mean_difference": -0.383, "mean_absolute_difference_as_percent_of_the_mean_size": 15.8, "mean_absolute_difference_in_changes_between_members_as_percent_of_their_mean_size": 20.8}, "HSE06 against r²SCAN+rVV10": {"on_each_member's_sign": {"agree": 3, "disagree": 0}, "on_each_pair's_order": {"agree": 3, "disagree": 0}, "mean_difference": 0.89, "mean_absolute_difference_as_percent_of_the_mean_size": 36.6, "mean_absolute_difference_in_changes_between_members_as_percent_of_their_mean_size": 15.6}}}, {"quantity": "the barrier to uniform reversal by the layered hexagonal structure, in meV per formula unit", "methods_and_checks": ["DFT, from structures that the learned potential PET-MAD proposed. Each semilocal functional has its own relaxations, and any other method is a single point on those of r²SCAN+rVV10. A barrier is its top over the starting state, so it leaves out the larger climb from any lower structure on the way. Barriers have no measured values. The nearest checks against measurements follow, for r²SCAN+rVV10. The steepest slope of a uniform reversal's energy against its polarisation, in stress-free cells, against alloy films' coercive fields: 4.0 times as large on 9 values (mark 50%). This missed our marks. In clamped AlScN it's 6 times. Films switch by nuclei and moving walls. That slope's relative changes, against those of coercive fields: the changes are 39% off; 12 of 14 go the right way. This met our marks."], "members": [{"member": "Ti", "r²SCAN+rVV10": 46.7, "r²SCAN": 56.4, "PBEsol": 23.1, "LDA": 13.5, "HSE06": 47.5}, {"member": "Hf", "r²SCAN+rVV10": 46.4, "r²SCAN": 56.3, "PBEsol": 20.8, "LDA": 14.4, "HSE06": 45.5}, {"member": "Si", "r²SCAN+rVV10": 116.0, "r²SCAN": 126.3, "PBEsol": 82.5, "LDA": 75.2, "HSE06": 115.0}], "agreement": {"margin": 2.0, "all methods": {"on_each_member's_sign": {"agree": 3, "disagree": 0}, "on_each_pair's_order": {"agree": 2, "disagree": 0, "too_close_to_tell": 1}}, "r²SCAN against r²SCAN+rVV10": {"on_each_member's_sign": {"agree": 3, "disagree": 0}, "on_each_pair's_order": {"agree": 2, "disagree": 0, "too_close_to_tell": 1}, "mean_difference": 9.97, "mean_absolute_difference_as_percent_of_the_mean_size": 14.3, "mean_absolute_difference_in_changes_between_members_as_percent_of_their_mean_size": 0.9}, "PBEsol against r²SCAN+rVV10": {"on_each_member's_sign": {"agree": 3, "disagree": 0}, "on_each_pair's_order": {"agree": 2, "disagree": 0, "too_close_to_tell": 1}, "mean_difference": -27.6, "mean_absolute_difference_as_percent_of_the_mean_size": 39.6, "mean_absolute_difference_in_changes_between_members_as_percent_of_their_mean_size": 14.2}, "LDA against r²SCAN+rVV10": {"on_each_member's_sign": {"agree": 3, "disagree": 0}, "on_each_pair's_order": {"agree": 2, "disagree": 0, "too_close_to_tell": 1}, "mean_difference": -35.3, "mean_absolute_difference_as_percent_of_the_mean_size": 50.7, "mean_absolute_difference_in_changes_between_members_as_percent_of_their_mean_size": 12.6}, "HSE06 against r²SCAN+rVV10": {"on_each_member's_sign": {"agree": 3, "disagree": 0}, "on_each_pair's_order": {"agree": 2, "disagree": 0, "too_close_to_tell": 1}, "mean_difference": -0.367, "mean_absolute_difference_as_percent_of_the_mean_size": 1.3, "mean_absolute_difference_in_changes_between_members_as_percent_of_their_mean_size": 2.6}}}, {"quantity": "the barrier on the lowest free path found, in meV per formula unit", "methods_and_checks": ["DFT, from structures that the learned potential PET-MAD proposed. Each semilocal functional has its own relaxations, and any other method is a single point on those of r²SCAN+rVV10. A barrier is its top over the starting state, so it leaves out the larger climb from any lower structure on the way. On a free path the rows of atoms needn't reverse in step, so its barrier depends on the cell's size. The main method is r²SCAN+rVV10. The other methods have only the saddle that is highest in the main one. Barriers have no measured values. The nearest checks against measurements follow, for r²SCAN+rVV10. The steepest slope of a uniform reversal's energy against its polarisation, in stress-free cells, against alloy films' coercive fields: 4.0 times as large on 9 values (mark 50%). This missed our marks. In clamped AlScN it's 6 times. Films switch by nuclei and moving walls. That slope's relative changes, against those of coercive fields: the changes are 39% off; 12 of 14 go the right way. This met our marks."], "members": [{"member": "Ti", "note": "Its own record lists a doubt. In PBEsol and LDA no saddle was found near the free path's top, so it has no value there.", "r²SCAN+rVV10": 39.1, "r²SCAN": 48.5, "HSE06": 39.6}, {"member": "Hf", "r²SCAN+rVV10": 38.4, "r²SCAN": 45.8, "PBEsol": 16.1, "LDA": 9.5, "HSE06": 37.2}, {"member": "Si", "r²SCAN+rVV10": 63.0, "r²SCAN": 60.5, "PBEsol": 58.7, "LDA": 57.2, "HSE06": 59.4}], "agreement": {"margin": 2.0, "all methods": {"on_each_member's_sign": {"agree": 3, "disagree": 0}, "on_each_pair's_order": {"agree": 2, "disagree": 0, "too_close_to_tell": 1}}, "r²SCAN against r²SCAN+rVV10": {"on_each_member's_sign": {"agree": 3, "disagree": 0}, "on_each_pair's_order": {"agree": 2, "disagree": 0, "too_close_to_tell": 1}, "mean_difference": 4.77, "mean_absolute_difference_as_percent_of_the_mean_size": 13.7, "mean_absolute_difference_in_changes_between_members_as_percent_of_their_mean_size": 48.4}, "HSE06 against r²SCAN+rVV10": {"on_each_member's_sign": {"agree": 3, "disagree": 0}, "on_each_pair's_order": {"agree": 2, "disagree": 0, "too_close_to_tell": 1}, "mean_difference": -1.43, "mean_absolute_difference_as_percent_of_the_mean_size": 3.8, "mean_absolute_difference_in_changes_between_members_as_percent_of_their_mean_size": 16.7}, "PBEsol against r²SCAN+rVV10": {"on_each_member's_sign": {"agree": 2, "disagree": 0}, "on_each_pair's_order": {"agree": 1, "disagree": 0}, "mean_difference": -13.3, "mean_absolute_difference_as_percent_of_the_mean_size": 26.2, "mean_absolute_difference_in_changes_between_members_as_percent_of_their_mean_size": 73.2}, "LDA against r²SCAN+rVV10": {"on_each_member's_sign": {"agree": 2, "disagree": 0}, "on_each_pair's_order": {"agree": 1, "disagree": 0}, "mean_difference": -17.3, "mean_absolute_difference_as_percent_of_the_mean_size": 34.2, "mean_absolute_difference_in_changes_between_members_as_percent_of_their_mean_size": 93.9}}}, {"quantity": "the polarisation that reverses by the layered hexagonal structure, in μC/cm²", "methods_and_checks": ["DFT, from structures that the learned potential PET-MAD proposed. Each semilocal functional has its own relaxations, and any other method is a single point on those of r²SCAN+rVV10. The nearest checks against measurements follow, for r²SCAN+rVV10. The polarisation, against the remanent one of AlScN, AlBN, AlYN, AlGdN, GaScN and ZnMgO films: 7% off on 15 values (mark 10%); the changes are 37% off; 6 of 6 go the right way. This met our marks."], "members": [{"member": "Ti", "r²SCAN+rVV10": 102.2, "r²SCAN": 104.2, "PBEsol": 96.6, "LDA": 88.3}, {"member": "Hf", "r²SCAN+rVV10": 95.7, "r²SCAN": 98.3, "PBEsol": 88.5, "LDA": 80.7}, {"member": "Si", "r²SCAN+rVV10": 112.7, "r²SCAN": 113.4, "PBEsol": 111.2, "LDA": 111.5}], "agreement": {"margin": 0.3, "all methods": {"on_each_member's_sign": {"agree": 3, "disagree": 0}, "on_each_pair's_order": {"agree": 3, "disagree": 0}}, "r²SCAN against r²SCAN+rVV10": {"on_each_member's_sign": {"agree": 3, "disagree": 0}, "on_each_pair's_order": {"agree": 3, "disagree": 0}, "mean_difference": 1.77, "mean_absolute_difference_as_percent_of_the_mean_size": 1.7, "mean_absolute_difference_in_changes_between_members_as_percent_of_their_mean_size": 11.2}, "PBEsol against r²SCAN+rVV10": {"on_each_member's_sign": {"agree": 3, "disagree": 0}, "on_each_pair's_order": {"agree": 3, "disagree": 0}, "mean_difference": -4.77, "mean_absolute_difference_as_percent_of_the_mean_size": 4.6, "mean_absolute_difference_in_changes_between_members_as_percent_of_their_mean_size": 33.5}, "LDA against r²SCAN+rVV10": {"on_each_member's_sign": {"agree": 3, "disagree": 0}, "on_each_pair's_order": {"agree": 3, "disagree": 0}, "mean_difference": -10.0, "mean_absolute_difference_as_percent_of_the_mean_size": 9.7, "mean_absolute_difference_in_changes_between_members_as_percent_of_their_mean_size": 81.2}}}]}